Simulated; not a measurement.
{"formula": "LaRhPdIn", "space_group": "P-3m1", "property": "relaxed structure and formation energy", "method": {"name": "r²SCAN", "program": "dft", "known_error": "On alloys and other crystals with few anions or none in our tests, it missed measured formation enthalpies by 0.05 eV per atom and volumes by 1.5% on average. Its competing phases and elements may have used any of our builds. Put on one zero, their energies agreed within 0.13 meV per atom in nine of ten, but about one magnetic run in fifty ended in another state."}, "notes": ["A learned potential took the relaxation's first steps, and DFT finished it. No distortion of lower symmetry was looked for, except any that an order of spins or orbitals brings, so the crystal may be unstable against one.", "The hull is built from a list of measured and predicted phases of these elements, in the same method. Most of those were relaxed by a learned potential and then loosely by DFT, which in a few left the potential's cell as it was.", "In our tests the cohesive energies of 22 transition metals missed by 0.4 eV per atom on average, and a compound carries its elements' errors in proportion.", "The states at the Fermi level are averaged over about 0.1 eV.", "A label such as In1 counts that element's sites, in the structure's order.", "Our list of phases has no other structure of this formula, so none was compared."], "structure": {"cell": {"a": 4.613, "c": 9.381}, "sites": [["La", "2d", "1/3", "2/3", 0.2379], ["Rh", "2d", "1/3", "2/3", 0.9264], ["Pd", "2d", "1/3", "2/3", 0.5725], ["In", "1a", 0, 0, 0], ["In", "1b", 0, 0, 0.5]], "relaxed_in": "r²SCAN", "before_relaxation": {"source": "a calculated one from the Open Quantum Materials Database", "space_group": "P-3m1", "cell": {"a": 4.655, "c": 9.301}, "sites": [["La", "2d", "1/3", "2/3", 0.2389], ["Rh", "2d", "1/3", "2/3", 0.9218], ["Pd", "2d", "1/3", "2/3", 0.578], ["In", "1a", 0, 0, 0], ["In", "1b", 0, 0, 0.5]]}}, "values": {"formation_energy_eV_per_atom": -0.765, "energy_above_hull_meV_per_atom": 30, "cohesive_energy_eV_per_atom": 4.73, "band_gap_eV": 0.0, "states_at_fermi_level_per_eV_per_atom": 0.55, "unenhanced_sommerfeld_coefficient_mJ_per_K2_per_mol_of_atoms": 1.29, "density_g_per_cm3": 8.9, "volume_Å3_per_atom": 21.61, "magnetic_order": "none", "dimensions_of_bonding": 3, "is_polar": false, "nearest_neighbours_Å": {"Pd–In": 2.75, "Rh–In": 2.75, "La–Rh": 2.92}, "neighbours": {"La": "4 Rh (1 at 2.92 and 3 at 3.08 Å), 4 Pd (1 at 3.14 and 3 at 3.20 Å) and 6 In (3 at 3.47 and 3 at 3.62 Å)", "Rh": "3 In at 2.75 Å, 4 La (1 at 2.92 and 3 at 3.08 Å), 3 Rh at 3.00 Å and 1 Pd at 3.32 Å", "Pd": "3 In at 2.75 Å, 3 Pd at 2.99 Å, 4 La (1 at 3.14 and 3 at 3.20 Å) and 1 Rh at 3.32 Å", "In1": "6 Rh at 2.75 Å and 6 La at 3.47 Å", "In2": "6 Pd at 2.75 Å and 6 La at 3.62 Å [distorted icosahedron]"}, "lowest_mixture_of_other_formulas": [{"formula": "La2Rh4In3", "space_group": "Cmce", "share_of_atoms": 0.422, "formation_energy_eV_per_atom": -0.739, "structure_is_from": "OQMD"}, {"formula": "La4Pd12In", "space_group": "Im-3m", "share_of_atoms": 0.266, "formation_energy_eV_per_atom": -0.834, "structure_is_from": "Alexandria"}, {"formula": "LaRhIn", "space_group": "Pnma", "share_of_atoms": 0.188, "formation_energy_eV_per_atom": -0.824, "structure_is_by_analogy": true}, {"formula": "LaPd2In", "space_group": "P6_3/mmc", "share_of_atoms": 0.125, "formation_energy_eV_per_atom": -0.85, "structure_is_from": "the Materials Project"}], "energy_above_that_mixture_meV_per_atom": 30}, "notes_on_the_results": {"notes": ["The formation energy is relative to double hcp La, fcc Rh, fcc Pd (ferromagnetic in r²SCAN, unlike the real metal; the moments lower that metal by about 10 meV per Pd atom) and tetragonal In.", "No lower state came from starting with parallel or opposed spins."]}, "run_times": {"relaxation_and_ground_state": ["The learned potential PET-MAD, first guess at the structure, which DFT may not use (8 atoms): 11 s on 4 vCPUs (AMD EPYC).", "r²SCAN single point, 8 runs (8 atoms): from 9 s (75 k-points, spin-polarised) to 22 s (243 k-points, spin-polarised, light settings) on 4 vCPUs (AMD EPYC), summing to 1.8 min.", "r²SCAN single point, 4 runs (16 atoms, 128 k-points, spin-polarised, light settings): 12 to 22 s each on 16 vCPUs (AMD EPYC), summing to 63 s.", "r²SCAN relaxation (8 atoms, 243 k-points, 6 steps): 19 s on 4 vCPUs (AMD EPYC).", "r²SCAN relaxation (8 atoms, 576 k-points, 4 steps): 12 s on 16 vCPUs (AMD EPYC).", "r²SCAN single point with band energies (8 atoms, 375 k-points, bands at 167 k-points): 13 s on 16 vCPUs (AMD EPYC).", "Together these used 32 vCPU-minutes."]}}